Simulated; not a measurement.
{"formula": "C24H16CoN10Se2", "space_group": "P-1", "property": "Bader charges", "method": {"name": "r²SCAN+rVV10, with Bader's analysis of the density", "program": "our DFT code", "known_error": "In our tests on over 100 crystals, our DFT code's and VASP's mean charges of an element differed by 0.01 e in the median, and by about 0.3 e at most, in perchlorates, where our DFT code's match a calculation with all the electrons."}, "notes": ["Sites are numbered by element in the order of the structure's list, and are given only where an element's atoms differ by 0.05 e or more.", "A Bader charge is not an oxidation state: in a salt it's usually smaller, and in an alloy it also counts how the atoms share the space.", "Our own script averages the atoms' charges, and gives any maximum of the density on a bond between two like atoms of a non-metal or metalloid to those atoms.", "The remaining notes are on the crystal's structure and ground state.", "Without a U, the gap in r²SCAN+rVV10 of a compound with moments on an open d shell can be several times too narrow.", "r²SCAN+rVV10 can choose the wrong magnetic order, or give one to a crystal that really has none."], "caution": "The crystal's structure or ground state is in some doubt; see the notes after the results.", "values": {"mean_charges_e": {"Co": 1.39, "C": 0.25, "N": -0.89, "H": 0.1, "Se": -0.01}, "charges_of_unlike_sites_e": {"C1": 0.69, "C2": 0.54, "C3": 0.0, "C4": 0.01, "C5": 0.49, "C6": 0.53, "C7": 0.38, "C8": -0.02, "C9": 0.02, "C10": -0.03, "C11": -0.02, "C12": 0.35, "N1": -1.43, "N2": -0.08, "N3": -0.7, "N4": -1.31, "N5": -0.93, "H1": 0.12, "H2": 0.1, "H3": 0.11, "H4": 0.1, "H5": 0.14, "H6": 0.09, "H7": 0.09, "H8": 0.06}, "mean_basin_volumes_Å3": {"Co": 9.3, "C": 10.4, "N": 13.3, "H": 6.4, "Se": 41.1}}, "structure": {"cell": {"a": 7.973, "b": 8.393, "c": 9.315, "alpha": 82.02, "beta": 73.78, "gamma": 77.41}, "sites": [["Co", "1a", 0, 0, 0], ["C", "2i", 0.0014, 0.7981, 0.7333], ["C", "2i", 0.2538, 0.1545, 0.7287], ["C", "2i", 0.2903, 0.4897, 0.8638], ["C", "2i", 0.3438, 0.3636, 0.9612], ["C", "2i", 0.3613, 0.8212, 0.9939], ["C", "2i", 0.3907, 0.94, 0.8659], ["C", "2i", 0.4063, 0.504, 0.2756], ["C", "2i", 0.4148, 0.1706, 0.6269], ["C", "2i", 0.4162, 0.5565, 0.7449], ["C", "2i", 0.4309, 0.9338, 0.3529], ["C", "2i", 0.4433, 0.0513, 0.232], ["C", "2i", 0.4735, 0.6991, 0.0602], ["N", "2i", 0.0156, 0.1481, 0.1523], ["N", "2i", 0.1849, 0.7024, 0.185], ["N", "2i", 0.1925, 0.8162, 0.0737], ["N", "2i", 0.2413, 0.043, 0.8462], ["N", "2i", 0.3557, 0.6303, 0.1785], ["H", "2i", 0.1303, 0.2335, 0.717], ["H", "2i", 0.1502, 0.5397, 0.8769], ["H", "2i", 0.2476, 0.3108, 0.0508], ["H", "2i", 0.302, 0.9248, 0.4295], ["H", "2i", 0.2988, 0.4609, 0.3609], ["H", "2i", 0.3254, 0.1348, 0.2148], ["H", "2i", 0.3709, 0.6561, 0.6694], ["H", "2i", 0.4169, 0.2639, 0.5342], ["Se", "2i", 0.0223, 0.713, 0.564]], "relaxed_in": "r²SCAN+rVV10", "starting_structure": "a measured one from the Crystallography Open Database"}, "ground_state": {"method": "r²SCAN+rVV10", "program": "our DFT code", "energy_above_hull_meV_per_atom": 270, "magnetic_order": "ferromagnetic", "kind_of_order_is_decided_in_this_method": false}, "notes_on_the_results": {"notes": ["The remaining notes are on the crystal's structure and ground state.", "The magnetic order is undecided, since the lowest states are too close to rank with confidence. The spins lie 8.0 Å or more apart and hardly couple, so they would be paramagnetic at all but the lowest temperatures.", "The gap depends on the order: in r²SCAN+rVV10 and on the same k-points, another state, with opposed spins and no net moment, has a gap that is 0.06 eV wider.", "With one of its ions in another spin state, the crystal lies lower than in the state to which the values belong."]}, "run_times": {"this_property": ["Our DFT code, r²SCAN+rVV10 single point with Bader charges (53 atoms, 80 k-points, spin-polarised): 2.6 min on 16 vCPUs (AMD EPYC)."]}}